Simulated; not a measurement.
{"formula": "SrLa2Co", "space_group": "R3m", "property": "optical response and colour of a metal", "method": {"name": "r²SCAN", "program": "dft", "known_error": "In our tests on 21 metals, its reflectance near 633 nm missed the measured one by 4 percentage points in the median, but by 19 to 28 in copper, TiN and AuAl₂, and in an earlier test by 38 in VN."}, "notes": ["The spectrum is that of independent particles, without local fields or spin–orbit coupling. The free electrons' damping isn't calculated, but taken as 0.1 eV. The transitions between bands are smeared by 0.1 eV, and their lifetimes, which would smooth peaks and dips, are left out.", "r²SCAN misplaces the f levels of La, so the transitions from or to them are unreliable.", "The remaining notes are on the crystal's structure and ground state.", "r²SCAN puts the magnetic metals Cr, Fe and Co too low in energy beside many of their compounds, so one that has been made can seem unstable, most of all where that element is among its competing phases.", "r²SCAN can give a metal moments that are too large, or that the real one lacks, and can choose the wrong order."], "caution": "Some of these results are doubtful; see the notes after them.", "values": {"unscreened_plasma_energy_of_free_electrons_eV": null, "reflectance_percent": null, "colour_CIELAB": null}, "structure": {"cell": {"a": 4.119, "c": 30.017}, "sites": [["Sr", "3a", 0, 0, 0], ["La", "3a", 0, 0, 0.2166], ["La", "3a", 0, 0, 0.4543], ["Co", "3a", 0, 0, 0.8362]], "relaxed_in": "r²SCAN", "starting_structure": "a calculated one from the Alexandria database"}, "ground_state": {"method": "r²SCAN", "program": "dft", "energy_above_hull_meV_per_atom": 79, "magnetic_order": "ferromagnetic", "kind_of_order_is_decided_in_this_method": false}, "notes_on_the_results": {"notes": ["The DFT code's run for the spectrum lost most of the crystal's weak moments, so these figures aren't those of its magnetic state. They aren't given as values.", "The free electrons' plasma energy is 2.81 eV. With the transitions between bands, the lowest plasmon lies at 9.26 eV, where the mean ε₁ rises through zero and ε₂, with the free electrons' part, is 0.53.", "The transitions between bands give a mean ε₂ of 65 at 0.5 eV, 38 at 1 eV, 15 at 2 eV, 10 at 3 eV and 2.4 at 5 eV. Up to 8 eV, it has a local peak of 3.1 at 6.2 eV. It is already over 1 at 0.3 eV, the lowest energy that is looked at, so no onset is given. A clear window, in which it stays under 1 just above the plasmon, is looked for only where the plasmon lies under 5 eV.", "At 633 nm (1.96 eV) the mean ε is −4.1 + 16i, so that −ε₁/ε₂ is 0.26, and a flat surface reflects 55%, as a mean over polarisations. By axis it reflects 58% across c and 49% along c, a contrast of 9 points.", "It reflects 53% at 450 nm, 54% at 550 nm and 55% at 650 nm, with a dip to 53% at 463 nm. In daylight that is a lightness L* of 79, with a* = −1 (red is positive and green negative) and b* = 1 (yellow is positive and blue negative), for a chroma of 2.", "An opaque piece absorbs 40% of sunlight (AM1.5G), and a free film 10 nm thick, with its ε averaged over directions, would pass 30% of daylight.", "A sphere of it in water, far smaller than the wavelength, has a cross-section for absorption, in μm² for each μm³, of 21 from 400 to 700 nm and 6.7 from 700 to 1350 nm, as means over photon energy. Between 0.5 and 5 eV its most prominent peak is at 4.55 eV, where it is 174 and ε is −3.1 + 2.7i for the polarisation that absorbs most. The sphere's plasmon needs ε₁ near −3.5 and a small ε₂.", "From 800 to 2500 nm the transitions between bands give a mean ε₂ of 37. Within that range their ε₂ is 65 at 0.5 eV, 53 at 0.75 eV, 38 at 1 eV, 24 at 1.25 eV and 16 at 1.5 eV.", "From 0.3 eV, the lowest energy that is looked at, to 0.69 eV, ε₁ is negative for one polarisation and positive for another, and that is the widest of several such stretches. But to count as hyperbolic it has to be larger in size than ε₂ in both, and no such range is 0.05 eV wide. Within that stretch it comes nearest at 0.60 eV, where ε is 5.7 + 68i across c and −20 + 47i along c.", "The remaining notes are on the crystal's structure and ground state.", "The magnetic order is undecided, since a rougher run with opposed spins, which are slight within the atomic spheres, ended near or below parallel spins and wasn't followed up."]}, "run_times": {"this_property": ["r²SCAN single point with independent-particle optics (4 atoms, 2,000 k-points, 74 empty bands, spin-polarised): 39 min on 16 vCPUs (AMD EPYC)."]}}